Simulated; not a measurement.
{"fragment": "Ir(CH2CCH2)", "formula": "IrC3H4", "face": "IrSi(011)", "about": "Part of a network of reactions for the thermal atomic layer deposition of IrSi on itself. The slab was cut from the crystal at rev-vdW-DF2's lattice (a = 5.556, b = 3.295, c = 6.265 Å), and is 7.4 Å thick, with its lowest 50% of atoms held and Si outermost. In rev-vdW-DF2 it had the lowest surface energy, by only 1 to 3%, of 38 endings of 9 low-index faces that aren't polar, each in its smallest cell, at chemical potentials midway between those of the film's equilibria with its two neighbouring solids. In rev-vdW-DF2's tests of this slab with Cl, CO and an adatom, a finer k-mesh than the energies' moved an energy of adsorption by up to 0.03 eV (1.6%), and more held layers by 0.07 eV (4.1%), where the percentages are of those energies' mean size.", "method": "Plane-wave PAW DFT. rev-vdW-DF2 made the structures and vibrations, from starts that learned potentials proposed, and r²SCAN+rVV10, optB88-vdW and RPBE are single points on those structures. optB88-vdW is close kin to rev-vdW-DF2, so their agreement shows little, and RPBE has no dispersion, so it binds large fragments too weakly. A star marks what is adsorbed. Each fragment is alone in its cell on a clean face, where a film that grows is crowded and rough. Energies are electronic, with no zero-point energy unless they say so. The slab is Ir48Si48, with its lowest 48 atoms held, in a cell of 1.57 nm² by 25 Å, with a dipole correction. Its k-mesh is 2×2 shifted for structures and 2×2 shifted for energies, which are extrapolated from a Gaussian smearing of 0.2 eV. Each energy had a search for lower electronic states. rev-vdW-DF2's also tested for a magnet, and the other methods have spin only where it found one. Free molecules and solids were relaxed in rev-vdW-DF2 too, in cells and meshes of their own, and each method has one cutoff for them and the slab. Atoms count as bonded within 1.22 times the sum of their covalent radii plus 0.1 Å, and hollows of different stacking aren't told apart. Wavenumbers are with the slab held still, so by the reduced mass the stretch of a bond to one of its atoms is too low, by up to about half where that atom is much the lighter.", "search": "The learned potential PET-MAD relaxed 112 starts, which were made by docking it at random sites. It then tried 64 changes to the lowest. Another learned potential relaxed 144 more starts. DFT relaxed 3 of the proposed structures.", "known_errors": ["Against 9 binding energies of H, O and small molecules on Ru, Rh and Ir, derived from measurements, the mean absolute error was 0.33 eV (29% of the mean size) in rev-vdW-DF2, 0.49 (43%) in r²SCAN+rVV10, 0.33 (29%) in optB88-vdW and 0.29 (25%) in RPBE. In rev-vdW-DF2, all of them were too strong. RPBE's error is mostly that of NH₃ and two alkanes, which it binds too weakly or not at all. In rev-vdW-DF2, 7 differences between them of over 0.2 eV (0.61 on average) were 25% off, and 100% had the right sign. So rev-vdW-DF2 missed our pass mark (0.2 eV and 25%, with differences under 50% off and 85% right in sign). Trends between faces are barely tested. No measured case had a halogen, a precursor or a large ligand, or was on Mo or a compound.", "In all 26 whole reactions that were checked against tabulated enthalpies (of metal halides, carbonyls and RuO₄), all four methods put the way from the gaseous precursor to the film too far uphill, by a mean 1.6 to 1.9 eV a molecule (47% to 57% of the mean size). Their spread doesn't show this error, and how it's shared among the steps is unknown.", "A random 75 early fragments were searched again, about three times as hard and from another seed. In rev-vdW-DF2 that found a state over 0.1 eV lower (3% of a mean formation energy) in 6 of them, by at most 0.8 eV. The larger ones among them had had about 50 to 65 starts on PET-MAD, where later ones have 112."], "formation_energy_eV": {"reaction": "Ir(solid) + 3 CH4(g) → Ir(CH2CCH2)* + 4 H2(g)", "rev-vdW-DF2": 3.43, "r²SCAN+rVV10": 3.68, "optB88-vdW": 3.44, "RPBE": 4.36, "range": "0.93 eV, 25% of their mean size (0.25 eV without RPBE)", "signs": "agree"}, "in_rev-vdW-DF2": {"bonded": "Ir to 4 Ir and 2 Si; C to 1 Si; C to 1 Ir", "bonds_to_the_slab_Å": {"Ir1–Si(s)": [2.3, 2.4], "Ir1–Ir(s)": [2.69, 2.7, 2.72, 2.75], "C2–Si(s)": [1.92], "C5–Ir(s)": [2.1]}, "own_bonds_Å": {"C2–H3": 1.1, "C2–H4": 1.1, "Ir1–C5": 2.15, "C2–C5": 1.52, "Ir1–C6": 2.2, "C5–C6": 1.42, "C6–H7": 1.1, "C6–H8": 1.09}, "bader_charge_e": -1.32, "bader_charges_e": {"Ir1": -0.52, "C2": -0.59, "H3": 0.03, "H4": 0.03, "C5": -0.23, "C6": -0.12, "H7": 0.04, "H8": 0.05}, "work_function_eV": {"clean": 4.95, "with_it": 4.67}, "d_band_centre_of_the_bonded_atoms_when_clean_eV": -2.11, "largest_move_of_a_slab_atom_Å": 0.52, "poses_and_their_eV_above_it_on_the_structures_mesh": [["Ir to 4 Ir and 2 Si; C to 1 Si; C to 1 Ir", 0.0], ["Ir to 4 Ir and 2 Si; C to 1 Si", 0.21], ["Ir to 4 Ir and 2 Si; C to 1 Ir (×2); C to 1 Si", 0.22]], "structure_Å": "Ir1 0.00 0.00 0.74; C2 2.27 -1.90 2.00; H3 2.42 -2.83 2.58; H4 2.52 -1.04 2.64; C5 0.84 -1.84 1.47; C6 -0.33 -1.58 2.23; H7 -0.20 -1.28 3.28; H8 -1.27 -2.09 2.01; Si(s) 0.06 -0.09 -1.65; Ir(s) 0.75 -2.29 -0.58; Ir(s) 0.27 2.24 -0.72; Ir(s) 2.34 0.32 -0.61; Ir(s) -1.88 -1.35 -0.65; Si(s) -1.92 1.22 0.42; Si(s) 3.10 -1.93 0.27"}, "run_times": ["a search for a fragment's poses with the learned potential PET-MAD (104 atoms): 698 s on 16 vCPUs (Intel Xeon).", "relaxations with a learned potential, and not DFT (104 atoms): 19 s on one shared H100.", "rev-vdW-DF2 relaxation of a slab, 4 runs (96 to 104 atoms): 55 to 2,217 s each on 16 vCPUs (AMD EPYC, Intel Xeon).", "rev-vdW-DF2 single point on a slab, with a search for lower electronic states, 3 runs (96 to 104 atoms): 29 to 267 s each on 16 vCPUs (AMD EPYC).", "r²SCAN+rVV10 single point on a slab, with a search for lower electronic states, 2 runs (96 to 104 atoms): 116 to 143 s each on 16 vCPUs (AMD EPYC).", "optB88-vdW single point on a slab, with a search for lower electronic states, 2 runs (96 to 104 atoms): 31 to 42 s each on 16 vCPUs (AMD EPYC).", "RPBE single point on a slab, with a search for lower electronic states, 2 runs (96 to 104 atoms): 21 to 29 s each on 16 vCPUs (AMD EPYC).", "rev-vdW-DF2 force constants of an adsorbate by finite differences in the DFT code, 2 runs (104 atoms): 422 to 613 s each on 16 vCPUs (AMD EPYC)."]}